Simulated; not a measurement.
{"material": "amorphous SiO₂/largely crystalline HfO₂ with an oxide layer of 50% Li and 50% Lu", "family": "dipole layers between amorphous silica and largely crystalline hafnia", "design": {"dopant": "Li", "codopant": "Lu", "share": 50}, "added_cations_1e14_per_cm2": {"Li": 3.63, "Lu": 3.63}, "method": "Learned potentials made this structure. NEP89 quenched the two films, and PET-MAD relaxed them, and then, with every mass set to 25 u, melted the middle of the stack at 5000 K, held it at 3200 K for 4.5 ps, cooled it to 1400 K in 9 ps and then to 100 K, and relaxed it. r²SCAN at 500 eV (PAW, Γ point, dipole correction) then relaxed it for up to 12 steps, towards 0.12 eV/Å. Atoms tagged 0 stayed where the potentials put them, and those tagged 2 moved as one body. The undoped stacks' and crystalline oxides' values were calculated beforehand in the DFT code, with the same PAW files. A threshold shift is the vacuum step of a blank, which is the same stack with a layer of HfO₂, less this stack's.", "check_against_measurements": "This method missed its check: for six elements, differences between mean shifts were 0.32 V off, where 0.25 was allowed and predicting no change gives 0.44. That supports a large change's direction, and not its size. The other quantities are unchecked. No measured shift was compared for Li. No measured shift was compared for Lu.", "limits": "There is no silicon channel, gate metal or fixed charge, and the layer was put at the interface by hand. The potentials have no explicit long-range electrostatics. PET-MAD's energies favour large dipoles more than r²SCAN's do, so it probably exaggerates differences between layers. The slab's free faces can set its gap. The melt's height is fixed by an assumed volume for each oxide, which the added thickness mostly repeats.", "note": "This is one small glass. Its step scatters from glass to glass by 0.6 to 1.2 V, depending on the layer, so only the mean of many is a prediction. A state's shares are as the DFT code divides it among the atoms, and another division would give other shares.", "zero_of_the_shifts": "The blank only adds HfO₂ to HfO₂, which should shift nothing, yet its vacuum step lies 0.26 ± 0.05 V from that of the stack with no layer, for an unknown cause. So the zero of these shifts is unsure by about that much, and those from the blank were mostly more negative than the measured ones.", "threshold_shift_of_all_cells_V": {"mean": -0.632, "standard_error": 0.084, "cells": 128, "mean_from_the_stack_with_no_layer": -0.367}, "r2SCAN": {"vacuum_step_hafnia_less_silica_eV": -0.01, "slab_gap_eV": 4.063, "highest_filled_state_shares": {"O": 0.96, "Si": 0.0, "Hf": 0.04, "Li": 0.0, "Lu": 0.0}, "lowest_empty_state_shares": {"O": 0.48, "Si": 0.04, "Hf": 0.39, "Li": 0.04, "Lu": 0.06}, "threshold_shift_V": -0.941, "largest_force_left_eV_per_angstrom": 0.075, "dopants": {"Li": {"effective_coordination_number": 3.17, "oxygen_bond_angstrom": 2.018, "share_of_its_oxygens_on_Si": 0.42, "share_of_its_oxygens_on_Hf": 0.67}, "Lu": {"effective_coordination_number": 4.62, "oxygen_bond_angstrom": 2.19, "share_of_its_oxygens_on_Si": 0.32, "share_of_its_oxygens_on_Hf": 0.79}}, "Si_O_Si_bridges": 43, "oxygens_on_one_Si": 10, "O_O_bonds": 0}, "structure_from_the_learned_potentials": {"cell_angstrom": [10.5, 10.5, 28.0], "elements": "O O O O Si O O Si O O O Si O O Si O O Si O O O O O O O O O O Si O Si O Si O O Si O Si O O O O Si O Si O O Si O O Si Si Si O O Si O O O O O Si Si O Si Si O Si Si Si O O O O O O O O O O Hf Hf Hf Hf Hf O Hf O O Hf Hf O O O O O O O O Hf O O O Hf Hf O Hf O O Hf Hf O Hf O O Hf O O O O O O Hf O O Hf Hf Hf O O Hf Hf Hf O Hf O O O O O O O O O Li O O Lu Lu Lu O O Li Li O Lu O O Li O", "tags": "0100001010110000100011001011011001110111011010101010100011111110001101102121212122212111221212222211221212211112222121111221121121112222111112211111111111111111", "positions_angstrom": [[1.927, 1.31, 7.535], [10.297, 0.219, 14.919], [3.949, 4.829, 5.764], [0.362, 1.265, 5.414], [1.901, 1.433, 5.902], [4.692, 8.739, 5.28], [6.284, 6.967, 12.129], [2.369, 4.428, 5.894], [1.818, 9.644, 16.421], [0.579, 6.617, 7.338], [9.313, 4.703, 13.888], [2.174, 5.636, 12.276], [9.398, 4.539, 7.115], [5.057, 4.369, 7.965], [8.849, 8.543, 5.96], [2.846, 0.21, 5.388], [2.772, 10.208, 19.221], [0.757, 1.27, 8.652], [10.086, 7.746, 5.239], [2.122, 8.178, 5.759], [7.443, 1.565, 10.841], [8.554, 5.88, 11.592], [7.41, 8.107, 5.327], [7.438, 3.297, 8.34], [5.492, 3.062, 10.261], [5.612, 6.641, 6.574], [4.317, 8.207, 9.621], [1.882, 8.785, 11.059], [5.364, 5.053, 6.534], [10.066, 3.707, 11.583], [6.172, 2.435, 11.597], [6.166, 9.104, 7.398], [8.04, 3.655, 6.863], [0.561, 6.034, 12.318], [0.208, 5.042, 9.448], [8.713, 8.487, 9.115], [9.86, 1.13, 7.847], [0.967, 9.557, 14.991], [5.148, 1.272, 12.153], [0.727, 2.496, 9.706], [2.357, 2.89, 5.341], [8.224, 10.037, 9.365], [7.196, 6.455, 10.922], [6.804, 4.389, 6.053], [0.763, 3.913, 10.473], [1.598, 4.3, 7.35], [2.218, 9.775, 14.018], [5.981, 8.136, 6.09], [4.227, 9.208, 11.981], [1.528, 5.65, 5.139], [5.367, 10.2, 12.469], [9.491, 1.085, 6.26], [6.152, 4.01, 9.129], [8.904, 10.156, 5.808], [3.611, 9.394, 7.586], [0.962, 7.053, 5.821], [4.196, 1.079, 15.667], [10.082, 8.331, 9.949], [7.569, 7.606, 9.822], [0.96, 10.5, 9.556], [6.596, 5.32, 9.937], [7.008, 0.078, 10.246], [3.396, 8.214, 11.004], [8.875, 8.168, 7.534], [4.966, 9.235, 8.477], [0.256, 5.11, 7.853], [3.184, 6.705, 11.568], [9.71, 5.134, 12.374], [3.306, 9.262, 5.986], [0.471, 9.479, 10.708], [5.607, 10.446, 9.429], [8.444, 2.309, 6.04], [2.597, 6.475, 22.799], [2.205, 7.853, 18.744], [2.593, 1.226, 22.802], [5.942, 9.921, 19.219], [6.095, 8.915, 22.857], [9.659, 10.068, 19.283], [4.342, 1.265, 20.847], [6.792, 7.95, 15.983], [9.596, 5.104, 21.327], [4.345, 2.518, 22.431], [0.846, 7.767, 22.429], [0.007, 4.71, 15.628], [7.844, 7.768, 22.429], [10.344, 7.98, 17.786], [0.801, 6.347, 18.598], [7.581, 7.553, 18.299], [7.844, 1.268, 20.846], [0.845, 2.517, 22.43], [0.985, 9.671, 18.355], [2.596, 8.916, 22.861], [10.075, 10.309, 11.796], [0.847, 3.989, 21.041], [0.841, 1.266, 20.845], [2.595, 3.666, 22.859], [9.594, 6.472, 22.799], [7.842, 6.517, 20.844], [3.851, 4.147, 16.552], [8.033, 3.771, 18.47], [6.093, 6.474, 22.799], [9.595, 3.663, 22.852], [6.824, 9.845, 11.73], [2.597, 10.354, 21.332], [8.948, 8.035, 16.009], [6.095, 1.225, 22.802], [6.095, 5.104, 21.328], [7.95, 1.606, 14.909], [9.662, 4.998, 19.077], [6.575, 6.276, 17.05], [4.126, 8.407, 18.861], [7.845, 9.24, 21.041], [6.095, 10.354, 21.331], [9.596, 8.912, 22.852], [6.096, 3.666, 22.856], [7.812, 9.432, 18.701], [4.343, 6.515, 20.842], [4.365, 9.17, 17.159], [8.158, 8.508, 14.052], [6.895, 4.233, 16.875], [4.658, 6.509, 17.734], [4.345, 3.988, 21.042], [4.345, 7.766, 22.429], [5.621, 9.889, 14.038], [6.165, 4.641, 19.178], [7.845, 2.518, 22.43], [6.184, 7.559, 14.086], [9.348, 1.389, 16.571], [4.345, 9.238, 21.042], [2.49, 5.178, 19.203], [3.781, 9.666, 15.334], [4.17, 4.357, 18.505], [9.597, 10.354, 21.329], [0.849, 9.24, 21.043], [2.595, 5.103, 21.329], [7.844, 3.99, 21.04], [1.343, 5.791, 16.696], [3.278, 2.568, 18.522], [4.257, 7.724, 14.712], [0.652, 1.165, 17.592], [0.18, 8.156, 14.95], [9.595, 1.222, 22.802], [0.844, 6.515, 20.845], [1.127, 3.181, 15.391], [4.22, 1.008, 19.008], [2.582, 5.322, 13.779], [8.797, 6.081, 16.192], [7.408, 3.885, 14.744], [3.348, 5.965, 15.599], [8.698, 10.399, 13.49], [8.133, 1.848, 18.15], [9.297, 3.493, 16.63], [1.381, 2.206, 19.253], [9.481, 1.788, 10.995], [8.501, 9.955, 16.855], [2.669, 2.274, 16.486], [6.71, 3.338, 12.772], [2.123, 4.338, 11.217], [6.094, 0.95, 15.31], [6.108, 5.714, 14.929]]}, "structure_after_r2SCAN": {"cell_angstrom": [10.5, 10.5, 28.0], "elements": "O O O O Si O O Si O O O Si O O Si O O Si O O O O O O O O O O Si O Si O Si O O Si O Si O O O O Si O Si O O Si O O Si Si Si O O Si O O O O O Si Si O Si Si O Si Si Si O O O O O O O O O O Hf Hf Hf Hf Hf O Hf O O Hf Hf O O O O O O O O Hf O O O Hf Hf O Hf O O Hf Hf O Hf O O Hf O O O O O O Hf O O Hf Hf Hf O O Hf Hf Hf O Hf O O O O O O O O O Li O O Lu Lu Lu O O Li Li O Lu O O Li O", "tags": "0100001010110000100011001011011001110111011010101010100011111110001101102121212122212111221212222211221212211112222121111221121121112222111112211111111111111111", "positions_angstrom": [[1.927, 1.31, 7.535], [10.395, -0.223, 14.796], [3.949, 4.829, 5.764], [0.362, 1.265, 5.414], [1.901, 1.433, 5.902], [4.692, 8.739, 5.28], [6.3, 6.88, 12.051], [2.369, 4.428, 5.894], [1.924, 9.183, 16.245], [0.579, 6.617, 7.338], [9.446, 4.525, 13.81], [2.254, 5.547, 12.214], [9.398, 4.539, 7.115], [5.057, 4.369, 7.965], [8.849, 8.543, 5.96], [2.846, 0.21, 5.388], [2.941, 9.756, 19.054], [0.757, 1.27, 8.652], [10.086, 7.746, 5.239], [2.122, 8.178, 5.759], [7.494, 1.509, 10.777], [8.608, 5.816, 11.586], [7.41, 8.107, 5.327], [7.438, 3.297, 8.34], [5.499, 2.983, 10.252], [5.612, 6.641, 6.574], [4.372, 8.148, 9.576], [1.955, 8.724, 10.951], [5.364, 5.053, 6.534], [10.13, 3.653, 11.525], [6.233, 2.338, 11.565], [6.166, 9.104, 7.398], [8.04, 3.655, 6.863], [0.642, 5.957, 12.247], [0.219, 5.041, 9.44], [8.757, 8.44, 9.115], [9.86, 1.13, 7.847], [1.053, 9.106, 14.824], [5.284, 1.138, 12.177], [0.776, 2.499, 9.661], [2.357, 2.89, 5.341], [8.26, 9.982, 9.318], [7.256, 6.374, 10.89], [6.804, 4.389, 6.053], [0.816, 3.899, 10.426], [1.598, 4.3, 7.35], [2.283, 9.359, 13.84], [5.981, 8.136, 6.09], [4.288, 9.159, 11.912], [1.528, 5.65, 5.139], [5.491, 10.046, 12.432], [9.491, 1.085, 6.26], [6.141, 3.961, 9.129], [8.904, 10.156, 5.808], [3.611, 9.394, 7.586], [0.962, 7.053, 5.821], [4.253, 0.742, 15.448], [10.151, 8.268, 9.888], [7.639, 7.522, 9.799], [0.961, 10.49, 9.537], [6.63, 5.25, 9.925], [7.056, 0.034, 10.194], [3.457, 8.146, 10.964], [8.875, 8.168, 7.534], [4.966, 9.235, 8.477], [0.256, 5.11, 7.853], [3.247, 6.646, 11.536], [9.787, 5.066, 12.331], [3.306, 9.262, 5.986], [0.534, 9.41, 10.656], [5.626, 10.436, 9.416], [8.444, 2.309, 6.04], [2.787, 5.949, 22.634], [2.389, 7.403, 18.591], [2.783, 0.7, 22.637], [6.086, 9.44, 19.047], [6.285, 8.389, 22.693], [9.86, 9.62, 19.116], [4.532, 0.739, 20.683], [6.923, 7.593, 15.94], [9.786, 4.578, 21.163], [4.535, 1.992, 22.267], [1.036, 7.241, 22.265], [0.165, 4.335, 15.508], [8.034, 7.242, 22.265], [10.527, 7.526, 17.625], [0.997, 5.908, 18.479], [7.815, 7.172, 18.171], [8.034, 0.742, 20.682], [1.035, 1.991, 22.266], [1.164, 9.219, 18.19], [2.786, 8.39, 22.697], [10.125, 10.184, 11.762], [1.037, 3.463, 20.877], [1.031, 0.74, 20.681], [2.786, 3.14, 22.695], [9.784, 5.946, 22.635], [8.032, 5.991, 20.68], [3.967, 3.761, 16.392], [8.21, 3.332, 18.327], [6.283, 5.948, 22.635], [9.785, 3.137, 22.688], [6.925, 9.732, 11.641], [2.788, 9.828, 21.168], [9.086, 7.631, 15.922], [6.285, 0.699, 22.637], [6.285, 4.578, 21.164], [8.076, 1.284, 14.771], [9.854, 4.523, 18.92], [6.777, 5.869, 16.967], [4.314, 7.998, 18.674], [8.035, 8.714, 20.877], [6.285, 9.828, 21.167], [9.786, 8.386, 22.688], [6.286, 3.14, 22.692], [7.991, 9.05, 18.564], [4.533, 5.989, 20.678], [4.456, 8.82, 16.982], [8.274, 8.13, 13.964], [6.996, 3.79, 16.759], [4.826, 6.125, 17.595], [4.535, 3.462, 20.878], [4.535, 7.24, 22.265], [5.79, 9.605, 13.959], [6.354, 4.231, 19.026], [8.036, 1.992, 22.266], [6.306, 7.244, 14.054], [9.528, 0.997, 16.422], [4.535, 8.712, 20.878], [2.67, 4.693, 19.033], [3.847, 9.32, 15.173], [4.356, 3.907, 18.343], [9.787, 9.828, 21.165], [1.039, 8.714, 20.878], [2.786, 4.577, 21.165], [8.035, 3.464, 20.876], [1.517, 5.344, 16.573], [3.491, 2.116, 18.337], [4.371, 7.418, 14.577], [0.834, 0.763, 17.412], [0.286, 7.694, 14.807], [9.786, 0.696, 22.638], [1.034, 5.989, 20.68], [1.192, 2.772, 15.156], [4.379, 0.54, 18.84], [2.651, 5.128, 13.69], [8.862, 5.657, 16.102], [7.587, 3.596, 14.683], [3.543, 5.632, 15.518], [8.723, 10.066, 13.426], [8.305, 1.417, 18.002], [9.441, 3.103, 16.489], [1.602, 1.717, 19.116], [9.563, 1.728, 11.119], [8.668, 9.558, 16.715], [2.769, 1.927, 16.304], [6.809, 3.254, 12.704], [2.207, 4.291, 11.115], [6.18, 0.651, 15.216], [6.207, 5.383, 14.861]]}, "run_times": ["melt and quench of 2 cells with the learned potential PET-MAD, 64 runs (160 atoms): 1,886 to 5,383 s each on 4 vCPUs (AMD EPYC, Intel Xeon).", "r²SCAN relaxation, 128 runs (160 atoms): 102 to 1,441 s each on 16 vCPUs (AMD EPYC, Intel Xeon).", "HSE06 single point, 4 runs (160 atoms): 375 to 519 s each on 16 vCPUs (AMD EPYC)."]}